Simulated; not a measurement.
{"formula": "Y2MnF8", "space_group": "C2/m", "property": "dielectric response", "method": {"name": "r²SCAN+U (U = 1.7 eV on Mn) finite displacements for the vibrations and the Born charges, by forces and Berry phases, and HSE06 perturbation theory for the electronic permittivity, at 0 K, in its magnetic order and averaged over that order's domains", "program": "dft", "known_error": "In our tests of this method on magnetic insulators in which HSE06 gave a value, most of them with a U, the electronic permittivity was typically 5% from the measured one (12 crystals, whose mean errors reached 10%), and the static one typically 7% (15, many measured at room temperature, whose mean errors reached 21%)."}, "notes": ["Perturbation theory here doesn't take r²SCAN with spin, so the electronic permittivity is HSE06's, on the same structure.", "The indices and the reflectance, at normal incidence, hold well below the gap and above the vibrations, and the polarisability is by Clausius and Mossotti's relation. A single permittivity is a mean over directions, and the single index and the reflectance follow from the mean electronic permittivity. The principal indices are listed lowest first, and the birefringence is their spread.", "Tensors have x along a and y in the plane of a and b, and a Born tensor is that of the atom at its site's listed position, with a row for each direction of the field. An element's sites are numbered in the structure's order.", "The listed frequencies are harmonic, at Γ and transverse, with each degenerate set given once. Stability away from Γ wasn't calculated.", "The remaining notes are on the crystal's structure and ground state.", "In our tests on five chlorides and bromides, the gap in r²SCAN with a U was up to 1.5 eV too narrow. We have tested no fluoride, whose gap may be several eV too narrow.", "r²SCAN+U can choose the wrong magnetic order, or give one to a crystal that really has none."], "structure": {"cell": {"a": 14.352, "b": 3.612, "c": 5.321, "beta": 109.79}, "sites": [["Y", "4i", 0.3262, 0, 0.317], ["Mn", "2a", 0, 0, 0], ["F", "4i", 0.0936, 0, 0.4305], ["F", "4i", 0.1773, 0, 0.9619], ["F", "4i", 0.2813, 0, 0.676], ["F", "4i", 0.4596, 0, 0.1814]], "relaxed_in": "r²SCAN+U (U = 1.7 eV on Mn)", "starting_structure": "a calculated one from the Alexandria database"}, "values": {"static_permittivity": 12.6, "electronic_permittivity": 2.48, "ionic_permittivity": 10.1, "refractive_index": 1.58, "principal_refractive_indices": [1.545, 1.584, 1.595], "birefringence": 0.05, "reflectance_below_the_gap": 0.05, "electronic_polarisability_Å3_per_formula_unit": 10.2, "static_permittivity_tensor": [[17.3, 0, 1.44], [0, 10.7, 0], [1.44, 0, 9.83]], "electronic_permittivity_tensor": [[2.44, 0, -0.06], [0, 2.54, 0], [-0.06, 0, 2.46]], "born_charges_e": [{"site": "Y", "mean": 3.71, "tensor": [[3.55, 0, -0.25], [0, 3.96, 0], [-0.25, 0, 3.62]]}, {"site": "Mn", "mean": 2.53, "tensor": [[2.43, 0, -0.04], [0, 2.56, 0], [-0.05, 0, 2.58]]}, {"site": "F1", "mean": -1.24, "tensor": [[-0.89, 0, -0.32], [0, -1.42, 0], [-0.25, 0, -1.42]]}, {"site": "F2", "mean": -1.26, "tensor": [[-1.09, 0, -0.1], [0, -1.32, 0], [-0.12, 0, -1.38]]}, {"site": "F3", "mean": -1.23, "tensor": [[-1.27, 0, 0.37], [0, -1.26, 0], [0.37, 0, -1.16]]}, {"site": "F4", "mean": -1.24, "tensor": [[-1.52, 0, 0.31], [0, -1.25, 0], [0.27, 0, -0.95]]}], "infrared_active_frequencies_cm-1": [93, 130, 146, 173, 207, 231, 260, 262, 278, 300, 330, 356, 360, 370, 483], "permittivity_that_each_adds": [3.64, 0.05, 0.15, 0.03, 1.52, 2.31, 0.34, 1.18, 0.47, 0.0, 0.23, 0.03, 0.11, 0.07, 0.03], "other_optical_frequencies_cm-1": [139, 169, 173, 210, 226, 237, 270, 282, 328, 341, 341, 370, 393, 434, 453], "highest_polar_longitudinal_frequency_cm-1": 530}, "ground_state": {"method": "r²SCAN+U", "program": "dft", "energy_above_hull_meV_per_atom": 47, "magnetic_order": "antiferromagnetic"}, "notes_on_the_results": {"notes": ["Of the 10.1 that the ions add to the mean permittivity, 3.64 comes from the vibration at 93 cm⁻¹ (kinetic energy 62% Mn and 37% F), 2.31 from that at 231 cm⁻¹ (65% F and 32% Y) and 1.52 from that at 207 cm⁻¹ (56% Mn and 43% F). The polar vibrations' mean frequency, weighted by what each adds and taken over inverse squares, is 136 cm⁻¹.", "The lowest optical vibration's kinetic energy is 62% Mn and 37% F, and the highest one's 98% F.", "The structure's symmetry forbids piezoelectricity.", "For comparison, the crystal was relaxed again and calculated wholly in PBEsol, with a U of 3.9 eV on Mn. Its volume there is 0.1% smaller. Its gap on the k-mesh is then 5.68 eV. That gives a mean electronic permittivity of 2.73 and a static one of 13.1, with the lowest vibration at 93 cm⁻¹. That relaxation, and any run in PBEsol with phonons or Berry phases, count in this record's times, but not in its values."]}, "run_times": {"this_property": ["r²SCAN+U finite-difference Γ-point phonons with their ground state (22 atoms, 48 k-points, spin-polarised): 12 min on 16 vCPUs (Intel Xeon).", "r²SCAN+U single point with Berry-phase polarisation, 34 runs (22 atoms, 48 k-points, spin-polarised): 12 to 55 s each on 16 vCPUs, summing to 13 min.", "HSE06 single point (22 atoms, 12 k-points, spin-polarised): 36 s on 16 vCPUs (Intel Xeon).", "HSE06 DFPT permittivity and Born charges with their ground state (22 atoms, 12 k-points, further k-points of its own for the field's response, spin-polarised): 12 min on 16 vCPUs (Intel Xeon).", "PBEsol+U single point, 2 runs (22 atoms, spin-polarised): 9 s (48 k-points) and 18 s (168 k-points) on 16 vCPUs (Intel Xeon).", "PBEsol+U relaxation (22 atoms, 48 k-points, spin-polarised, 7 steps): 16 s on 16 vCPUs (Intel Xeon).", "PBEsol+U single point with band energies, 2 runs (22 atoms, 168 k-points, spin-polarised): 23 s (bands at 51 k-points) and 40 s (bands at 179 k-points) on 16 vCPUs.", "PBEsol+U DFPT Γ-point phonons, permittivity and Born charges with their ground state (22 atoms, 48 k-points, further k-points of its own for the field's response, spin-polarised): 2.7 min on 16 vCPUs (Intel Xeon).", "Together these used 11 vCPU-hours."]}}